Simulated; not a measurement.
{"formula": "Cu3VO4", "space_group": "I-42m", "property": "point defect", "of": {"defect": "O vacancy"}, "method": {"name": "r²SCAN supercell at one k-point, searched from several starting structures in PBEsol, corrected for its size, and set against HSE06's band edges", "program": "VASP 6.6.1, with our DFT code for the band edges and the permittivity, and pydefect 0.10.1 for the correction", "known_error": "Seven anion vacancies' levels were 0.6 eV from measured ones on average; formation energies were 0.5 eV off for Schottky and Frenkel pairs, nearly all in halides, and a like calculation of neutral oxygen vacancies was 0.8 eV off."}, "notes": ["The remaining notes are on the crystal's structure and ground state.", "A real form can lie above another if it is made at high pressure or temperature. DFT can also misrank two forms, as r²SCAN puts rutile above anatase, and hcp Co above bcc.", "r²SCAN binds monovalent Cu in oxides too weakly against divalent Cu and the metal, by about 0.1 eV for each Cu atom in our test against measurement. So it makes Cu₂O unstable against CuO and Cu, though the real one is stable.", "r²SCAN puts Cu's and Ag's filled d levels too high, so such a compound's gap is typically 0.8 to 1.5 eV too narrow, and can close."], "caution": "Some of these results are doubtful; see the notes after them.", "values": {"stable_charges": null, "transition_levels": null, "formation_energy_with_fermi_level_at_valence_band_top_eV": null, "formation_energy_with_fermi_level_in_mid_gap_eV": null}, "structure": {"cell": {"a": 4.535, "c": 8.928}, "sites": [["Cu", "2a", 0, 0, 0], ["Cu", "4d", 0, 0.5, 0.25], ["V", "2b", 0, 0, 0.5], ["O", "8i", 0.2242, 0.2242, 0.3866]], "relaxed_in": "r²SCAN", "starting_structure": "a calculated one from the Materials Project"}, "ground_state": {"method": "r²SCAN", "program": "our DFT code", "energy_above_hull_meV_per_atom": 53, "magnetic_order": "none"}, "notes_on_the_results": {"notes": ["By its imaginary polar vibration the perfect crystal would distort at 0 K, and these numbers are for the undistorted form.", "Charges from +2 to 0 were calculated, in a supercell of 80 atoms whose images lie 10.0 Å apart. There, at one mean-value k-point, away from Γ, VASP relaxed five defect structures with PBEsol, and then, with r²SCAN, the best at each charge that the defect held. A relaxation stops, often at its first step in the second functional, once it is predicted to gain under 4 meV more in the first or 8 meV in the second, and that gain is counted. One that runs out of steps may have up to 50 meV left. The size correction (after Kumagai and Oba) uses a static permittivity taken as 15 to 25 by axis. In our DFT code's perturbation theory with r²SCAN a polar vibration is imaginary, at 53i cm⁻¹, so the crystal has no static permittivity of its own, and that vibration is taken as real and very soft.", "The band edges are HSE06's, by our DFT code, 1.8 eV apart. Aligned by the mean electrostatic potential, HSE06's valence-band top lies 1.00 eV below r²SCAN's, and its conduction-band bottom 0.37 eV above r²SCAN's, whose gap is 0.44 eV with the supercell's settings. Unless it is said below, a deep level stays put while those edges move, so its depth changes by that edge's shift.", "The defect's levels aren't settled, since at a charge of 0 the whole cell rearranged. Started from the same rearrangement, the perfect supercell falls by 1.00 eV in PBEsol, so at the search's rough settings the crystal itself isn't stable.", "These further numbers aren't settled. A state at a charge of 0 isn't counted, since the whole cell rearranged. r²SCAN has only that state, and so no level. The formation energy in mid-gap is then 1.18 eV, under the conditions of growth that favour the defect most.", "The remaining notes are on the crystal's structure and ground state.", "Another structure of this formula, one built by analogy with a form of Ag₃VO₄, in space group C2/c, lies 24 meV per atom below the crystal."]}, "run_times": {"this_property": ["Our DFT code, r²SCAN single point (8 atoms, 5×5×5 k-mesh): 4 s on 4 vCPUs (AMD EPYC).", "Our DFT code, HSE06 single point with band energies (8 atoms, 147 k-points, bands at 3 k-points): 47 s on 16 vCPUs (AMD EPYC).", "Our DFT code, r²SCAN single point with band energies (8 atoms, 245 k-points, bands at 4 k-points): 6 s on 4 vCPUs (AMD EPYC).", "Our DFT code, r²SCAN DFPT Γ-point phonons, permittivity and Born charges with their ground state (8 atoms, 432 k-points, further k-points of its own for the field's response): 42 s on 16 vCPUs (AMD EPYC).", "pydefect, finite-size charge corrections, 3 runs: 2 s each on 4 vCPUs, summing to 6 s.", "Its runs, timed or not, include those on the perfect crystal, and any on an element, but not those behind its hull of competing phases."]}}